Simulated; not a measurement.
{"formula": "Sc5CoAu2", "space_group": "Pbam", "property": "electric field gradients and quadrupole couplings", "method": {"name": "r²SCAN", "program": "dft", "known_error": "These runs use's own PAW data, which differ from the ground state's."}, "notes": ["The gradients are for atoms at rest. Vzz is the tensor's principal value of largest size. A coupling is the size of eQVzz/h, for the isotope's tabulated quadrupole moment Q (Stone, IAEA, INDC(NDS)-0833, 2021). A site's number counts its element's sites in the structure's order.", "Spin–orbit coupling is left out, which can move the gradients at and beside Au. In our tests it moved some heavy elements' by next to nothing, and Bi's in Bi₂Se₃ by over half.", "The remaining notes are on the crystal's structure and ground state.", "r²SCAN puts the magnetic metals Cr, Fe and Co too low in energy beside many of their compounds, so one that has been made can seem unstable, most of all where that element is among its competing phases."], "caution": "Some of these results are doubtful; see the notes after them.", "values": {"sites": {"Sc1": {"Vzz_1e21_V_per_m2": 2.99, "asymmetry": 0.03, "isotope": "45Sc", "quadrupole_coupling_size_MHz": 15.9, "highest_NQR_line_MHz": 3.41}, "Sc2": {"Vzz_1e21_V_per_m2": 2.43, "asymmetry": 0.69, "isotope": "45Sc", "quadrupole_coupling_size_MHz": 12.9, "highest_NQR_line_MHz": 2.63}, "Sc3": {"Vzz_1e21_V_per_m2": 1.3, "asymmetry": 0.52, "isotope": "45Sc", "quadrupole_coupling_size_MHz": 6.94, "highest_NQR_line_MHz": 1.44}, "Co": {"Vzz_1e21_V_per_m2": 14.1, "asymmetry": 0.07, "isotope": "59Co", "quadrupole_coupling_size_MHz": 143, "highest_NQR_line_MHz": 30.6}, "Au": {"Vzz_1e21_V_per_m2": -29.0, "asymmetry": 0.37, "Vzz_axis": "along c", "isotope": "197Au", "quadrupole_coupling_size_MHz": 384, "highest_NQR_line_MHz": 196}}}, "structure": {"cell": {"a": 6.634, "b": 10.607, "c": 4.515}, "sites": [["Sc", "2a", 0, 0, 0], ["Sc", "4g", 0.1378, 0.2989, 0], ["Sc", "4h", 0.1805, 0.5836, 0.5], ["Co", "2c", 0, 0.5, 0], ["Au", "4h", 0.082, 0.8424, 0.5]], "relaxed_in": "r²SCAN", "starting_structure": "a calculated one from the Alexandria database"}, "ground_state": {"method": "r²SCAN", "program": "dft", "energy_above_hull_meV_per_atom": 71, "magnetic_order": "none"}, "notes_on_the_results": {"notes": ["By Löwdin's projections in the DFT code, Au's d orbitals hold 9.57 electrons, and dxy + dx²−y² − (dxz + dyz)/2 − dz² is +0.02, with z along the axis of Vzz. These counts move charge from anions to cations, so they compare only between sites with like neighbours, and to about 0.03 electron. A positive imbalance makes Vzz more positive, but uneven p orbitals, which aren't counted, often outweigh it.", "The gradient at Au is less sure than the known error says. Those of linear gold(I) were 11 to 38% too small, and those of square-planar gold(III) up to 1.9 mm/s off, most of all where the measured one is near zero.", "At Sc1, Sc2, Sc3 and Co, a coarser mesh of k-points may change the gradient by up to a quarter, or by 0.04 × 10²¹ V/m² where it is small."]}, "run_times": {"this_property": ["r²SCAN single point with electric field gradients (16 atoms, 600 k-points): 1.9 min on 4 vCPUs (Intel Xeon).", "r²SCAN single point with electric field gradients on a coarser k-mesh as a check (16 atoms, 288 k-points): 1.8 min on 4 vCPUs (Intel Xeon).", "r²SCAN single point (16 atoms, 288 k-points): 22 s on 16 vCPUs (AMD EPYC).", "Together these used 21 vCPU-minutes."]}}